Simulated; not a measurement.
{"formula": "Ti3SiC", "space_group": "Pnma", "property": "optical response and colour of a metal", "method": {"name": "r²SCAN", "program": "dft", "known_error": "In our tests on 21 metals, its reflectance near 633 nm missed the measured one by 4 percentage points in the median, but by 19 to 28 in copper, TiN and AuAl₂, and in an earlier test by 38 in VN."}, "notes": ["The spectrum is that of independent particles, without local fields or spin–orbit coupling. The free electrons' damping isn't calculated, but taken as 0.1 eV. The transitions between bands are smeared by 0.1 eV, and their lifetimes, which would smooth peaks and dips, are left out.", "A reflectance is a flat surface's at normal incidence, and the colour is that of its mirror reflection in daylight. They and ε are means over polarisations. The film is free-standing and has that mean ε, and the sunlight is AM1.5G. The sphere is far smaller than the wavelength, and a value for a range is a mean over photon energy.", "The lowest plasmon is taken as the first energy at which ε₁ rises through zero with an ε₂ under 2, or under 5 if that zero is sharp. The strongest peak of energy loss can lie far higher. Over 8 eV ε₁ often grazes zero, so the plasmon can be many eV wide, and another zero could have counted. Its energy hasn't been tested against measurement."], "values": {"unscreened_plasma_energy_of_free_electrons_eV": 3.42, "least_unscreened_plasma_energy_over_polarisations_eV": 1.81, "polarisation_of_plasmon_and_onset": "along b", "lowest_plasmon_eV": 19.08, "interband_onset_eV": null, "reflectance_percent": {"450 nm": 45, "550 nm": 46, "633 nm": 46, "650 nm": 47}, "permittivity_at_633_nm": {"ε1": 5.9, "ε2": 16}, "interband_ε2": {"0.5 eV": 51, "0.75 eV": 34, "1 eV": 24, "1.25 eV": 19, "1.5 eV": 17, "2 eV": 16, "3 eV": 14, "5 eV": 10}, "colour_CIELAB": {"L*": 74, "a*": -1, "b*": 1, "C*": 1}, "sunlight_absorbed_by_an_opaque_piece_percent": 48, "daylight_through_a_10_nm_film_percent": 27, "width_of_hyperbolic_range_eV": 0.0, "absorption_of_a_small_sphere_in_water_um2_per_um3": {"400 to 700 nm": 13, "700 to 1350 nm": 6.7}, "mean_interband_ε2_from_800_to_2500_nm": 27}, "structure": {"cell": {"a": 7.21, "b": 3.155, "c": 11.811}, "sites": [["Ti", "4c", 0.0236, 0.25, 0.1039], ["Ti", "4c", 0.1671, 0.25, 0.5016], ["Ti", "4c", 0.2955, 0.25, 0.7913], ["Si", "4c", 0.4186, 0.25, 0.1725], ["C", "4c", 0.1575, 0.25, 0.9457]], "relaxed_in": "r²SCAN", "starting_structure": "a guess, made by putting other elements into another crystal's structure, and relaxing or resizing it with learned potentials"}, "ground_state": {"method": "r²SCAN", "program": "dft", "energy_above_hull_meV_per_atom": 0, "magnetic_order": "none"}, "notes_on_the_results": {"notes": ["The free electrons' plasma energy is 3.42 eV (2.3 along a, 5.2 along b and 1.8 along c). The plasmon is given for light polarised along b, where the crystal conducts best. That polarisation's ε₁ first rises through zero at 1.42 eV, but with an ε₂ of 14 that is too damped to count as a plasmon. The lowest zero that is sharp, or has little loss, is the plasmon at 19.08 eV.", "For light polarised along b, the ε₂ of the transitions between bands is already over 1 at 0.3 eV, the lowest energy that is looked at, so no onset is given. A clear window, in which it stays under 1 just above the plasmon, is looked for only where the plasmon lies under 5 eV.", "At 633 nm, depending on the polarisation, it reflects 44% along a, 47% along b and 48% along c, a contrast of 5 points by the unrounded values.", "The absorption of a small sphere of it in water has no strong, clear peak between 0.5 and 5 eV, but rises to 44 μm² per μm³ by 5 eV. The sphere's plasmon needs ε₁ near −3.5 and a small ε₂.", "From 0.3 eV, the lowest energy that is looked at, to 1.41 eV, ε₁ is negative for one polarisation and positive for another, and that is the widest of several such stretches. But to count as hyperbolic it has to be larger in size than ε₂ in both, and no such range is 0.05 eV wide. Within that stretch it comes nearest at 0.30 eV, where ε is −27 + 114i along a, −211 + 139i along b and 27 + 87i along c."]}, "run_times": {"this_property": ["r²SCAN single point with independent-particle optics (20 atoms, 240 k-points, 144 empty bands): 17 min on 16 vCPUs (AMD EPYC)."]}}